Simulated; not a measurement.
{"step": "Ru(EtCp)(dmpd)* → Ru(EtCp)* + dmpd*", "covered_by": "O*, 12 in the cell, or 7.5 a nm²", "abbreviations": {"dmpd": "2,4-dimethylpentadienyl, C7H11", "EtCp": "ethylcyclopentadienyl, C7H9"}, "face": "Ru(0001)", "about": "Part of a network of reactions for the thermal atomic layer deposition of Ru on itself. The slab was cut from the crystal at rev-vdW-DF2's lattice (a = 2.711, c = 4.276 Å), and is 6.4 Å thick, with its lowest 50% of atoms held. In rev-vdW-DF2's tests of this slab with Cl, CO and an adatom, a finer k-mesh than the energies' moved an energy of adsorption by up to 0.01 eV (0.5%), a wider cell (where the site was the same) by 0.01 eV (0.6%), and more held layers by 0.07 eV (3.3%), where the percentages are of those energies' mean size.", "method": "Plane-wave PAW DFT in our DFT code. rev-vdW-DF2 made the structures and vibrations, from starts that learned potentials proposed, and r²SCAN+rVV10, optB88-vdW and RPBE are single points on those structures. optB88-vdW is close kin to rev-vdW-DF2, so their agreement shows little. RPBE has no dispersion, so it binds large fragments too weakly, to the slab and to each other. A star marks what is adsorbed. Energies are electronic, with no zero-point energy unless they say so. PET-MAD ran with D3 dispersion. The slab is Ru100, with its lowest 50 atoms held, in a cell of 1.59 nm² by 27.5 Å, with a dipole correction. Its k-mesh is 2×2 shifted for structures and 3×3 shifted for energies, which are extrapolated from a Gaussian smearing of 0.2 eV. Each energy had a search for lower electronic states. rev-vdW-DF2's also tested for a magnet, and the other methods have spin only where it found one. In a bond or a structure the slab's atoms are marked (s) and the layer's (l), and z is from the slab's highest atom under the layer alone. Atoms count as bonded within 1.22 times the sum of their covalent radii plus 0.1 Å, and hollows of different stacking aren't told apart. Wavenumbers are with the slab held still, so by the reduced mass the stretch of a bond to one of its atoms is too low, by up to about half where that atom is much the lighter. The layer is held still too, so the stretch of a heavy atom's bond to one of its light atoms can be several times too low. The layer's copies are spectators, and whatever the equation names is added to them. Every structure has that same count, which stay whole on the slab but are arranged anew, and its energy is taken against the layer alone, as its own search arranged it, which needn't be the lowest way. What is added can squeeze the spectators into the rest of a small cell, which can cost more than on a wide face at this coverage. Only a metal atom that is added, bare or in a complex, may bond to spectators, and not if one of its ligands is their like. Any other bond to one counts as another species, and so as another step. Whether such a layer would form, or last at a process's temperature, isn't tested here. Each reactant and product is at its lowest found, in a cell of its own with the whole layer. But Ru(EtCp)(dmpd)* was sought by landing the free molecule, so a lower form may lie behind a barrier. A path may pass through such a form, and the values still count from the given one.", "the_layer_alone_in_rev-vdW-DF2": {"copies_by_their_bonds": {"O to 3 Ru": 12}}, "search": "The learned potential PET-MAD began 64 scans, and refined the lowest. DFT tried 5 of its lowest paths, and a lower one may exist. Moves between sites, of the spectators too, are taken to be faster than the step.", "known_errors": ["Against 15 barriers of small molecules on Ru, Rh, Ir and NiAl, derived from measurements (three are those of functionals that match molecular beams, one of them RPBE), the mean absolute error was 0.41 eV (46% of the mean size) in rev-vdW-DF2, 0.50 (55%) in r²SCAN+rVV10, 0.35 (39%) in optB88-vdW and 0.16 (18%) in RPBE. On average rev-vdW-DF2 put the 7 from the gas 0.56 eV (77%) too low, the 5 splittings on the surface 0.29 eV (31%) too low and the 3 recombinations 0.28 eV (22%) too high. In rev-vdW-DF2, 29 differences between them of over 0.2 eV (0.87 on average) were 58% off, and 86% had the right sign. So rev-vdW-DF2 missed our pass mark (0.2 eV and 25%, with differences under 50% off and 85% right in sign). RPBE met it. Trends between faces are barely tested. No measured case had a halogen, a precursor or a large ligand, or was on Mo or a silicide.", "In all 26 whole reactions that were checked against tabulated enthalpies (of metal halides, carbonyls and RuO₄), all four methods put the way from the gaseous precursor to the film too far uphill, by a mean 1.6 to 1.9 eV a molecule (47% to 57% of the mean size). Their spread doesn't show this error, and how it's shared among the steps is unknown.", "That check is of clean faces. Among spectators only two values were checked, water's binding among O on Ru and CO's barrier to burning among O on Rh (with 0.44 of a layer, against the measured 0.5), and the mean absolute error was 0.18 eV (20% of the mean size) in rev-vdW-DF2, 0.33 (37%) in r²SCAN+rVV10, 0.18 (21%) in optB88-vdW and 0.27 (30%) in RPBE. These are too few for a pass.", "A lower arrangement may exist. A fragment that is no step's reactant has seldom had such a start.", "Of 161 random states and tops on covered faces, a search twice as long from another seed found one lower by over 0.1 eV for 29 (18%), by 1.12 eV at most, and only a higher one for 25. It found one for 1 of the 2 that had none.", "In 14 random cases with no spin in the narrower cells, VASP's r²SCAN+rVV10 gave the saddles' heights over their two ends within 0.008 eV of this program's on average (1.0% of their mean size), and 0.04 eV at worst."], "outcome": "On the lowest proposed path DFT couldn't converge this step's saddle, so the barrier is only an estimate, which may be too high or too low. The top is no stationary point: DFT relaxed it with its reacting coordinates held where PET-MAD's path was highest, and with springs on any other bond within the adsorbate that was about to part. Its distances from the slab were held too, as a first relaxation slid away from that point or was otherwise unsound. ", "in_rev-vdW-DF2": {"apart": {"Ru(EtCp)(dmpd)*": "C to 1 Ru"}, "at_the_top": {"bonds_to_the_slab_Å": "none, and the nearest contact is 2.74 Å", "own_bonds_Å": {"Ru1–C2": 2.19, "C2–C5": 1.41, "C5–C6": 1.52, "C5–C10": 1.45, "C10–C12": 1.42, "Ru1–C13": 2.17, "C12–C13": 1.43, "C12–C16": 1.5, "C20–C24": 1.53, "Ru1–C27": 2.12, "C24–C27": 1.5, "Ru1–C28": 2.2, "C27–C28": 1.44, "Ru1–C30": 2.15, "C28–C30": 1.42, "Ru1–C32": 2.17, "C30–C32": 1.45, "Ru1–C34": 2.18, "C27–C34": 1.45, "C32–C34": 1.42}, "bader_charge_e": 0.62, "bader_charges_e": {"Ru1": 0.66, "C2": -0.18, "C5": -0.05, "C6": -0.0, "C10": -0.07, "C12": 0.01, "C13": -0.2, "C16": 0.01, "C20": 0.03, "C24": 0.07, "C27": -0.08, "C28": -0.09, "C30": -0.09, "C32": -0.09, "C34": -0.1}, "work_function_eV": {"the_layer_alone": 6.06, "with_it": 4.01}, "to_the_nearest_spectators_Å": ["H14–O(l) 2.08", "H9–O(l) 2.27", "H3–O(l) 2.31"]}}, "notes": ["The clean face's top is no saddle.", "The two faces' tops are bound in unlike ways, so their difference includes a change of path.", "In RPBE the reactant lies above the free molecule at this structure, so barriers and rates from that state mean little there."], "run_times": ["a search for a fragment's layers with the learned potential PET-MAD (137 atoms): 3,325 s on 16 vCPUs (AMD EPYC).", "anneals by molecular dynamics, and relaxations with a learned potential, and not DFT (112 atoms): 113 s on one shared H100.", "relaxations with a learned potential, and not DFT (112 atoms): 1 s on one shared H100.", "rev-vdW-DF2 relaxation of a slab in our DFT code, 4 runs (112 atoms): 83 to 99 s each on 16 vCPUs (AMD EPYC).", "rev-vdW-DF2 single point on a slab in our DFT code, with a search for lower electronic states, 3 runs (112 atoms): 66 to 700 s each on 16 vCPUs (AMD EPYC).", "a search for a fragment's poses with the learned potential PET-MAD (135 atoms): 786 s on 16 vCPUs (AMD EPYC).", "a search for a step's saddles with the learned potential PET-MAD, 2 runs (135 to 147 atoms): 6,325 to 6,483 s each on 16 vCPUs (AMD EPYC).", "a search for a fragment's poses among spectators with the learned potential PET-MAD (147 atoms): 390 s on 16 vCPUs (AMD EPYC).", "rev-vdW-DF2 search for a saddle and its ends in our DFT code, with the learned potential PET-MAD choosing the steps, 2 runs (147 atoms): 12,809 to 16,179 s each on 16 vCPUs (AMD EPYC).", "r²SCAN+rVV10 single point on a slab in our DFT code, with a search for lower electronic states, 2 runs (112 to 147 atoms): 411 to 1,819 s each on 16 vCPUs (AMD EPYC, Intel Xeon).", "optB88-vdW single point on a slab in our DFT code, with a search for lower electronic states, 2 runs (112 to 147 atoms): 93 to 153 s each on 16 vCPUs (AMD EPYC).", "RPBE single point on a slab in our DFT code, with a search for lower electronic states, 2 runs (112 to 147 atoms): 111 to 177 s each on 16 vCPUs (AMD EPYC, Intel Xeon).", "rev-vdW-DF2 relaxation of a held top in our DFT code, with the learned potential PET-MAD choosing the steps, 2 runs (147 atoms): 157 to 321 s each on 16 vCPUs (AMD EPYC).", "a run of our DFT code that needed more memory (147 atoms): 350 s on 16 vCPUs (AMD EPYC).", "rev-vdW-DF2 single point on a slab in our DFT code, with a search for lower electronic states (147 atoms): 1,324 s on 32 vCPUs (Intel Xeon).", "rev-vdW-DF2 force constants of an adsorbate by finite differences in our DFT code, 6 runs (147 atoms): 1,211 to 1,896 s each on 16 vCPUs (AMD EPYC)."]}